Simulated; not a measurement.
{"formula": "Cs3YSb2", "space_group": "Ibam", "property": "Mössbauer parameters", "of": {"nucleus": "121Sb"}, "method": {"name": "r²SCAN+rVV10", "program": "dft", "known_error": "In our tests its isomer shifts missed 16 measured ones by 0.5 mm/s on average, and its quadrupole couplings missed 83 measured ones of various elements, three of them Sb's, by 10% in the median."}, "notes": ["The parameters are for atoms at rest. Velocities are for the γ ray of 37.13 keV. The coupling is eQVzz, for the ground level's tabulated quadrupole moment Q of −543 mb (Stone, IAEA, INDC(NDS)-0833, 2021).", "The isomer shift is against InSb, from the density at the nucleus by a straight line that is fitted to the measured shifts of 16 sites. In our tests that line put InSb itself at +0.47 mm/s, and not at zero. How well it ranks similar crystals hasn't been tested.", "Spin–orbit coupling is left out, which can move the gradients at and beside Sb. In our tests it moved some heavy elements' by next to nothing, and Bi's in Bi₂Se₃ by over half.", "The remaining notes are on the crystal's structure and ground state.", "Without spin–orbit coupling, a narrow gap in r²SCAN+rVV10 of a compound of Sb, Te, Hg or Tl can be too wide as well as too narrow."], "values": {"sites": {"Sb": {"isomer_shift_mm_per_s": 1.08, "quadrupole_coupling_mm_per_s": -2.99, "Vzz_1e21_V_per_m2": 6.81, "asymmetry": 0.24, "Vzz_axis": "at 83° to its shortest bond (to Y)"}}}, "structure": {"cell": {"a": 8.988, "b": 16.967, "c": 7.76}, "sites": [["Cs", "4a", 0, 0, 0.25], ["Cs", "8j", 0.2299, 0.3186, 0], ["Y", "4b", 0.5, 0, 0.25], ["Sb", "8j", 0.1851, 0.5971, 0]], "relaxed_in": "r²SCAN+rVV10", "starting_structure": "a guess, made by putting other elements into another crystal's structure, and relaxing or resizing it with learned potentials"}, "ground_state": {"method": "r²SCAN+rVV10", "program": "dft", "energy_above_hull_meV_per_atom": 20, "magnetic_order": "none"}, "notes_on_the_results": {"notes": ["By Löwdin's projections, Sb's valence shell holds 1.59 s and 4.05 p electrons, of which the p orbital along the axis of Vzz holds 1.32 electrons, and the two across it 1.37 each on average. These counts move charge from anions to cations, so they compare only between sites with like neighbours, and to about 0.03 electron. In our tests an imbalance of under 0.2 electron followed the gradient poorly. In a few test crystals an s electron was worth about −19 mm/s of shift, and a p electron +1."]}, "run_times": {"this_property": ["r²SCAN+rVV10 single point with electric field gradients (12 atoms, 75 k-points): 55 s on 4 vCPUs (Intel Xeon).", "r²SCAN+rVV10 single point (12 atoms, 75 k-points): 2.0 min on 4 vCPUs (Intel Xeon).", "Together these used 12 vCPU-minutes."]}}